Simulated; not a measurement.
{"formula": "TiFePtZn", "space_group": "F-43m", "property": "relaxed structure and formation energy", "method": {"name": "r²SCAN", "program": "dft", "known_error": "On magnetic metals in our tests, it missed measured formation enthalpies by 0.08 eV per atom and volumes by 2% on average. Its competing phases and elements may have used any of our builds. Put on one zero, their energies agreed within 0.13 meV per atom in nine of ten, but about one magnetic run in fifty ended in another state."}, "notes": ["A learned potential took the relaxation's first steps, and DFT finished it. No distortion of lower symmetry was looked for, except any that an order of spins or orbitals brings, so the crystal may be unstable against one.", "The hull is built from a list of measured and predicted phases of these elements, in the same method. Most of those were relaxed by a learned potential and then loosely by DFT, which in a few left the potential's cell as it was.", "In our tests the cohesive energies of 22 transition metals missed by 0.4 eV per atom on average, and a compound carries its elements' errors in proportion.", "The states at the Fermi level are averaged over about 0.1 eV.", "Our list of phases has no other structure of this formula, so none was compared.", "r²SCAN puts the magnetic metals Cr, Fe and Co too low in energy beside many of their compounds, so one that has been made can seem unstable, most of all where that element is among its competing phases. In our tests, the formation energies of CoSb, Co₂P, Zr₂Co, HfCo₂, FeGe, FeSi and Cr₃Si lay about 0.1 to 0.2 eV per atom above measured ones, but those of Pt's alloys with Cr or Fe (CrPt₃, FePt, FePt₃ and Fe₃Pt) lay about as far below.", "r²SCAN can give a metal moments that are too large, or that the real one lacks, and can choose the wrong order."], "caution": "Some of these results are doubtful; see the notes after them.", "values": {"formation_energy_eV_per_atom": -0.497, "energy_above_hull_meV_per_atom": 92, "cohesive_energy_eV_per_atom": 4.62, "band_gap_eV": 0.0, "states_at_fermi_level_per_eV_per_atom": 0.32, "unenhanced_sommerfeld_coefficient_mJ_per_K2_per_mol_of_atoms": 0.76, "density_g_per_cm3": 10.75, "volume_Å3_per_atom": 14.07, "magnetic_order": "antiferromagnetic", "kind_of_order_is_decided_in_this_method": true, "net_moment_μB_per_formula_unit": 0.0, "formation_energy_with_spin_orbit_eV_per_atom": -0.492, "band_gap_with_spin_orbit_eV": 0.0, "states_at_fermi_level_with_spin_orbit_per_eV_per_atom": 0.33, "dimensions_of_bonding": 3, "is_polar": null, "nearest_neighbours_Å": {"Fe–Zn": 2.63, "Pt–Zn": 2.63, "Ti–Fe": 2.63}, "neighbours": {"Ti": "4 Fe at 2.63 Å, 4 Pt at 2.63 Å and 6 Zn at 3.04 Å", "Fe": "4 Zn at 2.63 Å, 4 Ti at 2.63 Å and 6 Pt at 3.04 Å", "Pt": "4 Zn at 2.63 Å, 4 Ti at 2.63 Å and 6 Fe at 3.04 Å", "Zn": "4 Fe at 2.63 Å, 4 Pt at 2.63 Å and 6 Ti at 3.04 Å"}, "lowest_mixture_of_other_formulas": [{"formula": "TiPtZn", "space_group": "Cmcm", "share_of_atoms": 0.75, "formation_energy_eV_per_atom": -0.786, "structure_is_by_analogy": true}, {"formula": "Fe", "share_of_atoms": 0.25}], "energy_above_that_mixture_meV_per_atom": 92}, "structure": {"cell": {"a": 6.083}, "sites": [["Ti", "4a", 0, 0, 0], ["Fe", "4c", 0.25, 0.25, 0.25], ["Pt", "4d", 0.75, 0.75, 0.75], ["Zn", "4b", 0.5, 0.5, 0.5]], "relaxed_in": "r²SCAN", "before_relaxation": {"source": "a calculated one from the Open Quantum Materials Database", "space_group": "F-43m", "cell": {"a": 6.019}, "sites": [["Ti", "4a", 0, 0, 0], ["Fe", "4c", 0.25, 0.25, 0.25], ["Pt", "4d", 0.75, 0.75, 0.75], ["Zn", "4b", 0.5, 0.5, 0.5]]}}, "notes_on_the_results": {"notes": ["The values with spin–orbit coupling rest on a further run, with no atom moved and the spins started along c. All the others leave it out. The coupling's change in the states at the Fermi level is only rough, above all near a band's edge, since its tetrahedra aren't corrected for the bands' curvature.", "The formation energy is relative to ω-Ti (lower in r²SCAN than its usual form), ferromagnetic bcc Fe, fcc Pt and hcp Zn.", "In its magnetic order, a distortion strains the crystal by up to 1.6% and shifts atoms by up to 0.03 Å, which is averaged out in the structure that is given.", "The search for the ground state has two passes, and its times and messages cover both. That descent is used where it ends clearly lower. The competing phases had no such descent, so a magnetic one may have a lower state too, which would raise the crystal against it.", "The filling of the orbitals can lower the symmetry, and so split sites and k-points that would be equivalent. The space group, polarity and names of k-points here are those of the structure with any slight distortion averaged out. To within 0.01 Å, the relaxed atoms themselves have the space group Imm2."]}, "run_times": {"relaxation_and_ground_state": ["The learned potential PET-OMat, first guess at the structure, which DFT may not use (4 atoms): 10 s on 4 vCPUs (AMD EPYC).", "r²SCAN single point, 5 runs (spin-polarised): from 9 s (4 atoms, 8×8×8 k-mesh, light settings) to 40 s (8 atoms, 256 k-points, light settings) on 4 vCPUs (AMD EPYC), summing to 1.8 min.", "r²SCAN single point (8 atoms, 2,048 k-points, spin-polarised): 1.7 min on 16 vCPUs (AMD EPYC).", "r²SCAN relaxation (4 atoms, 9×9×9 k-mesh, spin-polarised, 4 steps): 13 s on 4 vCPUs (AMD EPYC).", "r²SCAN relaxation, 2 runs (spin-polarised): 13 s (4 atoms, 16×16×16 k-mesh, 4 steps) and 34 s (16 atoms, 200 k-points, 5 steps) on 16 vCPUs (AMD EPYC).", "r²SCAN single point, 6 runs (light settings): from 5 s (4 atoms, 8×8×8 k-mesh) to 24 s (16 atoms, 128 k-points, spin-polarised) on 4 vCPUs (AMD EPYC), summing to 80 s.", "r²SCAN single point (16 atoms, 1,024 k-points, spin-polarised): 58 s on 16 vCPUs (AMD EPYC).", "r²SCAN relaxation (8 atoms, 360 k-points, spin-polarised, 5 steps): 74 s on 16 vCPUs (AMD EPYC).", "r²SCAN search for the lowest filling of the orbitals, 5 runs (spin-polarised): from 6 s (4 atoms, 8×8×8 k-mesh, light settings) to 84 s (8 atoms, 256 k-points, light settings) on 4 vCPUs (Intel Xeon), summing to 3.3 min.", "r²SCAN relaxation, 5 runs (8 atoms, spin-polarised): from 2.2 min (360 k-points, 6 steps) to 3.8 min (768 k-points, 5 steps) on 4 vCPUs (Intel Xeon), summing to 16 min.", "r²SCAN single point (8 atoms, 256 k-points, spin-polarised, light settings): 21 s on 4 vCPUs (Intel Xeon).", "r²SCAN single point with band energies (8 atoms, 768 k-points, bands at 320 k-points, spin-polarised): 1.7 min on 4 vCPUs (Intel Xeon).", "r²SCAN single point with density of states (8 atoms, 245 k-points, 1,960-point k-mesh for the density of states, spin-polarised): 71 s on 4 vCPUs (Intel Xeon).", "r²SCAN+SOC single point with density of states (8 atoms, 245 k-points, 1,960-point k-mesh for the density of states): 3.4 min on 4 vCPUs (Intel Xeon).", "Together these used 3.2 vCPU-hours."]}}